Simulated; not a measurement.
{"formula": "Zr2MoPd", "space_group": "P4/mmm", "property": "relaxed structure and formation energy", "method": {"name": "r²SCAN", "program": "dft", "known_error": "On alloys and other crystals with few anions or none in our tests, it missed measured formation enthalpies by 0.05 eV per atom and volumes by 1.5% on average. Its competing phases and elements may have used any of our builds. Put on one zero, their energies agreed within 0.13 meV per atom in nine of ten, but about one magnetic run in fifty ended in another state."}, "notes": ["A learned potential took the relaxation's first steps, and DFT finished it. No distortion of lower symmetry was looked for, except any that an order of spins or orbitals brings, so the crystal may be unstable against one.", "The hull is built from a list of measured and predicted phases of these elements, in the same method. Most of those were relaxed by a learned potential and then loosely by DFT, which in a few left the potential's cell as it was.", "In our tests the cohesive energies of 22 transition metals missed by 0.4 eV per atom on average, and a compound carries its elements' errors in proportion.", "The states at the Fermi level are averaged over about 0.1 eV.", "The formation energy is relative to ω-Zr (lower in r²SCAN than its usual form), bcc Mo and fcc Pd (ferromagnetic in r²SCAN, unlike the real metal; the moments lower that metal by about 10 meV per Pd atom)."], "caution": "Some of these results are doubtful; see the notes after them.", "values": {"formation_energy_eV_per_atom": -0.408, "energy_above_hull_meV_per_atom": 0, "cohesive_energy_eV_per_atom": 5.69, "band_gap_eV": 0.0, "states_at_fermi_level_per_eV_per_atom": 0.61, "unenhanced_sommerfeld_coefficient_mJ_per_K2_per_mol_of_atoms": 1.43, "density_g_per_cm3": 8.62, "volume_Å3_per_atom": 18.53, "magnetic_order": "none", "dimensions_of_bonding": 3, "is_polar": false, "nearest_neighbours_Å": {"Zr–Mo": 2.85, "Zr–Pd": 2.92}, "neighbours": {"Zr": "4 Mo at 2.85 Å, 4 Pd at 2.92 Å and 6 Zr (1 at 3.17, 4 at 3.35 and 1 at 3.42 Å)", "Mo": "8 Zr at 2.85 Å, 2 Pd at 3.30 Å and 4 Mo at 3.35 Å", "Pd": "8 Zr at 2.92 Å, 2 Mo at 3.30 Å and 4 Pd at 3.35 Å"}, "lowest_mixture_of_other_formulas": [{"formula": "ZrMo2", "space_group": "Fd-3m", "share_of_atoms": 0.375, "formation_energy_eV_per_atom": -0.13, "structure_is_from": "the Materials Project"}, {"formula": "Zr2Pd", "space_group": "I4/mmm", "share_of_atoms": 0.375, "formation_energy_eV_per_atom": -0.49, "structure_is_from": "the Materials Project"}, {"formula": "ZrPd", "space_group": "Cmcm", "share_of_atoms": 0.25, "formation_energy_eV_per_atom": -0.68, "structure_is_from": "the Materials Project"}], "energy_above_that_mixture_meV_per_atom": -6}, "structure": {"cell": {"a": 3.353, "c": 6.594}, "sites": [["Zr", "2g", 0, 0, 0.2407], ["Mo", "1c", 0.5, 0.5, 0], ["Pd", "1d", 0.5, 0.5, 0.5]], "relaxed_in": "r²SCAN", "before_relaxation": {"source": "a calculated one from the Open Quantum Materials Database", "space_group": "P4/mmm", "cell": {"a": 3.36, "c": 6.64}, "sites": [["Zr", "2g", 0, 0, 0.24], ["Mo", "1c", 0.5, 0.5, 0], ["Pd", "1d", 0.5, 0.5, 0.5]]}}, "notes_on_the_results": {"notes": ["Learned potentials relaxed some other structures of this formula and put them higher, and DFT didn't calculate them, so one may still be lower. The nearest is in space group Fm-3m, and is estimated to lie about 40 meV per atom higher.", "The relaxed crystal is itself among the listed phases, one from OQMD.", "No lower state came from starting with parallel or opposed spins. The first, coarse run had moments, which died in the relaxation."]}, "run_times": {"relaxation_and_ground_state": ["The learned potential PET-MAD, first guess at the structure, which DFT may not use (4 atoms): 16 s on 4 vCPUs (Intel Xeon).", "r²SCAN single point (4 atoms, 128 k-points, spin-polarised): 7 s on 4 vCPUs (AMD EPYC).", "r²SCAN relaxation (4 atoms, 486 k-points, spin-polarised, 5 steps): 18 s on 4 vCPUs (AMD EPYC).", "r²SCAN relaxation (4 atoms, 486 k-points, spin-polarised, 5 steps): 17 s on 4 vCPUs (AMD EPYC).", "r²SCAN relaxation (4 atoms, 2,744 k-points, 5 steps): 11 s on 16 vCPUs (AMD EPYC).", "r²SCAN single point, 10 runs (light settings): from 5 s (4 atoms, 432 k-points) to 18 s (8 atoms, 256 k-points, spin-polarised) on 4 vCPUs (AMD EPYC), summing to 92 s.", "r²SCAN single point with band energies (4 atoms, 576 k-points, bands at 269 k-points): 11 s on 4 vCPUs (AMD EPYC).", "Together these used 14 vCPU-minutes."]}}